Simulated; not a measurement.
{"formula": "Na2Se2O7", "space_group": "P-1", "property": "dielectric response", "method": {"name": "r²SCAN perturbation theory, at 0 K", "program": "dft", "known_error": "In our tests against measurements, in r²SCAN, electronic permittivities of main-group and closed-shell compounds were typically 4% too high (65 crystals), and static ones under 20 were 4% off (85, mostly measured at room temperature)."}, "notes": ["The indices and the reflectance, at normal incidence, hold well below the gap and above the vibrations, and the polarisability is by Clausius and Mossotti's relation. A single permittivity is a mean over directions, and the single index and the reflectance follow from the mean electronic permittivity. The principal indices are listed lowest first, and the birefringence is their spread.", "Tensors have x along a and y in the plane of a and b, and a Born tensor is that of the atom at its site's listed position, with a row for each direction of the field. An element's sites are numbered in the structure's order.", "The listed frequencies are harmonic, at Γ and transverse, with each degenerate set given once. Stability away from Γ wasn't calculated.", "The remaining notes are on the crystal's structure and ground state.", "The gap in r²SCAN is typically 20 to 30% too narrow, by our tests."], "caution": "The crystal's structure or ground state is in some doubt; see the notes after the results.", "structure": {"cell": {"a": 6.974, "b": 6.96, "c": 7.053, "alpha": 82.28, "beta": 65.88, "gamma": 81.57}, "sites": [["Na", "2i", 0.2305, 0.3517, 0.3974], ["Na", "2i", 0.2449, 0.9293, 0.7653], ["Se", "2i", 0.2516, 0.8615, 0.2802], ["Se", "2i", 0.3058, 0.4033, 0.8627], ["O", "2i", 0.1468, 0.4239, 0.1019], ["O", "2i", 0.1329, 0.6904, 0.4489], ["O", "2i", 0.132, 0.9701, 0.1352], ["O", "2i", 0.2452, 0.2727, 0.7267], ["O", "2i", 0.3337, 0.0085, 0.3861], ["O", "2i", 0.4056, 0.6016, 0.7363], ["O", "2i", 0.4785, 0.7477, 0.0873]], "relaxed_in": "r²SCAN", "starting_structure": "a calculated one from the Materials Project"}, "values": {"static_permittivity": 5.95, "electronic_permittivity": 2.56, "ionic_permittivity": 3.39, "refractive_index": 1.6, "principal_refractive_indices": [1.574, 1.575, 1.654], "birefringence": 0.079, "reflectance_below_the_gap": 0.053, "electronic_polarisability_Å3_per_formula_unit": 12.6, "static_permittivity_tensor": [[7.2, -0.37, -0.46], [-0.37, 5.51, 0.3], [-0.46, 0.3, 5.15]], "electronic_permittivity_tensor": [[2.61, -0.11, -0.07], [-0.11, 2.57, 0.05], [-0.07, 0.05, 2.51]], "born_charges_e": [{"site": "Na1", "mean": 1.19, "tensor": [[1.11, 0.1, 0.01], [0.2, 1.18, 0.04], [-0.03, -0.06, 1.28]]}, {"site": "Na2", "mean": 1.22, "tensor": [[1.24, 0.07, 0.1], [-0.06, 1.25, 0.01], [0.13, 0.01, 1.16]]}, {"site": "Se1", "mean": 3.17, "tensor": [[3.18, -0.37, -0.75], [-0.22, 3.26, 0.55], [-0.03, 0.03, 3.06]]}, {"site": "Se2", "mean": 3.21, "tensor": [[3.58, -0.5, 0.22], [-0.6, 3.29, -0.28], [-0.49, 0.33, 2.75]]}, {"site": "O1", "mean": -1.16, "tensor": [[-1.11, 0.17, 0.24], [0.16, -0.92, -0.17], [0.21, -0.15, -1.46]]}, {"site": "O2", "mean": -1.21, "tensor": [[-1.11, -0.24, 0.39], [-0.11, -1.27, 0.18], [0.22, 0.36, -1.26]]}, {"site": "O3", "mean": -1.24, "tensor": [[-1.48, 0.32, -0.26], [0.35, -1.08, 0.17], [-0.26, 0.16, -1.17]]}, {"site": "O4", "mean": -1.17, "tensor": [[-1.27, -0.32, -0.39], [-0.11, -1.15, -0.11], [-0.16, -0.25, -1.1]]}, {"site": "O5", "mean": -1.23, "tensor": [[-1.14, -0.21, -0.07], [-0.38, -1.42, -0.34], [-0.2, -0.24, -1.13]]}, {"site": "O6", "mean": -1.17, "tensor": [[-0.95, -0.09, 0.04], [-0.22, -1.52, 0.38], [0.14, 0.2, -1.04]]}, {"site": "O7", "mean": -1.59, "tensor": [[-2.05, 1.06, 0.47], [0.98, -1.63, -0.41], [0.45, -0.39, -1.09]]}], "infrared_active_frequencies_cm-1": [60, 86, 100, 114, 126, 143, 163, 167, 179, 204, 210, 215, 252, 257, 268, 329, 345, 362, 373, 383, 390, 421, 535, 646, 875, 900, 924, 946, 954, 973], "permittivity_that_each_adds": [0.05, 0.31, 0.25, 0.18, 0.23, 0.02, 0.03, 0.46, 0.16, 0.26, 0.16, 0.02, 0.02, 0.03, 0.04, 0.19, 0.41, 0.07, 0.04, 0.01, 0.1, 0.0, 0.04, 0.16, 0.01, 0.01, 0.05, 0.06, 0.01, 0.03], "other_optical_frequencies_cm-1": [58, 62, 74, 85, 94, 97, 118, 127, 133, 148, 169, 196, 204, 209, 224, 241, 256, 279, 326, 354, 372, 382, 386, 408, 432, 546, 647, 875, 899, 927, 945, 957, 972], "highest_polar_longitudinal_frequency_cm-1": 999}, "ground_state": {"method": "r²SCAN", "program": "dft", "energy_above_hull_meV_per_atom": 0, "magnetic_order": "none"}, "notes_on_the_results": {"notes": ["Of the 3.39 that the ions add to the mean permittivity, 0.46 comes from the vibration at 167 cm⁻¹ (kinetic energy 67% Na and 29% O), 0.41 from that at 345 cm⁻¹ (77% O and 20% Se) and 0.31 from that at 86 cm⁻¹ (36% O, 33% Na and 31% Se). The polar vibrations' mean frequency, weighted by what each adds and taken over inverse squares, is 156 cm⁻¹. That leaves out those under 86 cm⁻¹, which together add only 0.05.", "The lowest optical vibration's kinetic energy is 47% O, 35% Se and 19% Na, and the highest one's 77% O and 23% Se.", "The structure's symmetry forbids piezoelectricity.", "The remaining notes are on the crystal's structure and ground state.", "Learned potentials relaxed some other structures of this formula and put them higher, and DFT didn't calculate them, so one may still be lower."]}, "run_times": {"this_property": ["r²SCAN DFPT Γ-point phonons, permittivity and Born charges with their ground state (22 atoms, 36 k-points, further k-points of its own for the field's response): 51 s on 16 vCPUs (AMD EPYC)."]}}